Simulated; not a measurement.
{"material": "amorphous SiO₂/largely crystalline HfO₂ with an oxide layer of 75% Ti and 25% Li", "family": "dipole layers between amorphous silica and largely crystalline hafnia", "design": {"dopant": "Li", "codopant": "Ti", "share": 75}, "added_cations_1e14_per_cm2": {"Li": 1.81, "Ti": 5.44}, "method": "Learned potentials made this structure. NEP89 quenched the two films, and PET-MAD relaxed them, and then, with every mass set to 25 u, melted the middle of the stack at 5000 K, held it at 3200 K for 4.5 ps, cooled it to 1400 K in 9 ps and then to 100 K, and relaxed it. r²SCAN at 500 eV (PAW, Γ point, dipole correction) then relaxed it for up to 12 steps, towards 0.12 eV/Å. Atoms tagged 0 stayed where the potentials put them, and those tagged 2 moved as one body. The undoped stacks' and crystalline oxides' values were calculated beforehand in the DFT code, with the same PAW files. A threshold shift is the vacuum step of a blank, which is the same stack with a layer of HfO₂, less this stack's.", "check_against_measurements": "This method missed its check: for six elements, differences between mean shifts were 0.32 V off, where 0.25 was allowed and predicting no change gives 0.44. That supports a large change's direction, and not its size. The other quantities are unchecked. No measured shift was compared for Li. Measured with Ti alone, in other stacks: about +0.25 V for 1 nm of its oxide (Maeng et al., Applied Physics Letters 96, 082905, 2010).", "limits": "There is no silicon channel, gate metal or fixed charge, and the layer was put at the interface by hand. The potentials have no explicit long-range electrostatics. PET-MAD's energies favour large dipoles more than r²SCAN's do, so it probably exaggerates differences between layers. The slab's free faces can set its gap. The melt's height is fixed by an assumed volume for each oxide, which the added thickness mostly repeats.", "note": "This is one small glass. Its step scatters from glass to glass by 0.6 to 1.2 V, depending on the layer, so only the mean of many is a prediction. A state's shares are as the DFT code divides it among the atoms, and another division would give other shares.", "zero_of_the_shifts": "The blank only adds HfO₂ to HfO₂, which should shift nothing, yet its vacuum step lies 0.26 ± 0.05 V from that of the stack with no layer, for an unknown cause. So the zero of these shifts is unsure by about that much, and those from the blank were mostly more negative than the measured ones.", "threshold_shift_of_all_cells_V": {"mean": -0.454, "standard_error": 0.077, "cells": 128, "mean_from_the_stack_with_no_layer": -0.189}, "r2SCAN": {"vacuum_step_hafnia_less_silica_eV": -1.219, "slab_gap_eV": 3.585, "highest_filled_state_shares": {"Si": 0.0, "O": 0.95, "Hf": 0.04, "Ti": 0.0, "Li": 0.0}, "lowest_empty_state_shares": {"Si": 0.01, "O": 0.21, "Hf": 0.01, "Ti": 0.76, "Li": 0.0}, "threshold_shift_V": -0.633, "largest_force_left_eV_per_angstrom": 0.112, "dopants": {"Li": {"effective_coordination_number": 3.16, "oxygen_bond_angstrom": 2.031, "share_of_its_oxygens_on_Si": 0.43, "share_of_its_oxygens_on_Hf": 0.71}, "Ti": {"effective_coordination_number": 4.38, "oxygen_bond_angstrom": 1.869, "share_of_its_oxygens_on_Si": 0.46, "share_of_its_oxygens_on_Hf": 0.42}}, "Si_O_Si_bridges": 41, "oxygens_on_one_Si": 13, "O_O_bonds": 0}, "structure_from_the_learned_potentials": {"cell_angstrom": [10.5, 10.5, 29.0], "elements": "Si Si Si O O O O O Si O O O O O O O O O Si O Si O O O Si O O O O O Si O Si O O Si Si O Si Si Si O O O Si O O O Si O O Si O Si Si O O O O O O O O Si O O O Si Si O Si Si Hf O O Hf Hf O Hf O O O O O O Hf O Hf O Hf Hf O O Hf Hf O O O O Hf O O Hf O O O O Hf Hf Hf O Hf O O O O O Hf O O O O O Hf O Hf Hf O Hf O O O Hf O Hf O O O O O Hf O O O Ti O O O O O O Ti Ti O Ti O Li Ti O O O Li O O Ti", "tags": "101000110010010110110100101010110101100011110110011011010001100101011000122122212221121222221212122211121121112211112121112121221111222221211121111111111111111111111", "positions_angstrom": [[5.843, 9.371, 10.88], [5.356, 6.507, 6.113], [5.635, 1.437, 9.396], [4.18, 5.397, 5.952], [1.628, 4.806, 5.88], [1.114, 8.47, 8.047], [4.899, 2.007, 10.733], [5.765, 3.779, 14.115], [8.049, 5.33, 6.325], [6.78, 2.412, 8.777], [0.529, 2.745, 12.748], [6.089, 2.103, 6.261], [2.906, 4.525, 8.176], [2.73, 1.384, 12.218], [0.042, 10.028, 6.248], [10.035, 6.113, 12.389], [3.108, 7.769, 15.108], [6.75, 5.894, 5.519], [3.048, 5.568, 9.392], [6.804, 8.921, 12.104], [1.043, 8.726, 6.455], [5.509, 8.05, 10.015], [2.514, 9.02, 5.895], [9.442, 9.755, 8.581], [0.614, 1.679, 9.741], [4.476, 9.098, 7.799], [4.478, 10.032, 11.483], [7.927, 3.803, 6.833], [0.594, 8.708, 10.728], [8.487, 1.21, 7.03], [3.106, 5.363, 11.717], [1.562, 2.904, 10.3], [0.017, 8.71, 9.205], [3.338, 6.402, 12.887], [3.513, 2.834, 6.239], [1.909, 2.782, 11.899], [9.749, 1.784, 12.296], [0.571, 7.324, 5.794], [4.574, 1.642, 6.612], [4.758, 7.742, 8.633], [8.956, 5.43, 11.548], [9.73, 1.846, 10.632], [6.369, 0.035, 9.85], [3.647, 10.321, 15.092], [0.358, 5.767, 6.233], [2.843, 3.948, 12.454], [1.481, 0.401, 10.2], [5.62, 6.753, 7.695], [9.351, 6.058, 8.759], [1.918, 5.682, 10.593], [9.027, 5.035, 9.987], [4.083, 9.208, 6.218], [4.227, 5.206, 10.509], [4.069, 6.701, 14.315], [9.804, 0.37, 7.452], [9.538, 7.448, 9.472], [4.896, 7.964, 5.494], [0.142, 5.61, 7.854], [4.504, 1.344, 8.217], [10.298, 0.268, 12.616], [5.141, 1.325, 13.298], [0.369, 1.413, 8.157], [4.37, 0.25, 5.794], [4.327, 1.082, 11.944], [9.456, 5.36, 5.498], [1.083, 9.501, 14.988], [3.315, 7.041, 8.799], [2.598, 9.216, 14.525], [6.704, 8.418, 13.682], [8.207, 6.273, 7.645], [3.06, 4.377, 6.553], [7.349, 2.369, 7.241], [0.15, 10.305, 16.467], [9.926, 5.184, 23.45], [6.429, 7.991, 23.506], [8.327, 10.136, 19.312], [1.18, 9.142, 23.075], [9.928, 10.434, 23.451], [8.177, 3.892, 23.079], [8.075, 1.097, 17.938], [1.178, 7.672, 21.684], [1.176, 5.148, 21.492], [2.927, 5.184, 23.446], [2.97, 3.743, 19.452], [6.582, 7.488, 16.373], [2.928, 1.308, 21.976], [2.888, 1.035, 19.831], [8.18, 9.141, 23.079], [6.425, 2.742, 23.506], [6.427, 1.305, 21.981], [1.177, 3.892, 23.074], [8.175, 2.421, 21.693], [9.167, 9.345, 17.413], [2.929, 6.558, 21.976], [8.129, 4.982, 19.346], [4.686, 10.398, 21.493], [6.403, 0.988, 19.841], [2.929, 7.994, 23.501], [4.683, 5.148, 21.494], [4.678, 3.892, 23.076], [2.931, 6.267, 19.875], [2.935, 8.962, 19.715], [1.251, 10.106, 19.456], [8.178, 7.671, 21.69], [8.204, 6.449, 17.887], [9.848, 7.093, 16.01], [8.177, 5.145, 21.496], [2.922, 7.533, 18.259], [10.063, 7.499, 18.098], [2.912, 2.282, 18.026], [4.68, 7.672, 21.688], [9.926, 1.306, 21.979], [10.133, 1.683, 16.15], [9.856, 3.814, 19.592], [5.442, 7.408, 13.844], [6.383, 6.3, 19.771], [8.177, 10.396, 21.496], [6.418, 2.263, 18.123], [6.427, 5.182, 23.453], [9.999, 1.06, 19.7], [6.382, 3.736, 19.592], [8.051, 7.649, 14.128], [1.176, 10.397, 21.492], [9.723, 2.421, 18.06], [9.931, 7.994, 23.502], [4.734, 10.148, 19.372], [4.681, 9.142, 23.077], [1.176, 2.421, 21.685], [1.146, 4.829, 19.361], [5.921, 1.995, 15.967], [4.584, 8.733, 17.86], [9.935, 6.274, 19.811], [6.429, 6.556, 21.98], [4.678, 2.423, 21.687], [9.927, 6.557, 21.978], [6.428, 10.432, 23.455], [2.929, 10.435, 23.445], [8.451, 2.344, 13.048], [2.926, 2.744, 23.5], [6.641, 8.992, 19.179], [4.7, 4.906, 19.39], [1.257, 8.777, 17.743], [9.928, 2.744, 23.503], [9.993, 8.941, 19.699], [8.156, 6.607, 15.78], [4.128, 5.401, 15.268], [4.794, 3.669, 17.585], [7.6, 4.9, 12.168], [1.254, 6.249, 17.933], [8.093, 3.608, 17.76], [4.584, 6.295, 17.932], [1.248, 9.988, 11.78], [5.31, 0.58, 14.935], [3.089, 2.722, 15.883], [4.615, 3.656, 15.676], [1.088, 3.391, 17.772], [9.966, 7.257, 13.841], [7.46, 3.862, 13.714], [8.141, 4.912, 15.023], [1.433, 0.768, 17.751], [2.429, 9.173, 12.912], [1.09, 2.942, 15.7], [4.631, 1.068, 17.976], [6.469, 9.754, 14.596], [6.089, 7.505, 18.064]]}, "structure_after_r2SCAN": {"cell_angstrom": [10.5, 10.5, 29.0], "elements": "Si Si Si O O O O O Si O O O O O O O O O Si O Si O O O Si O O O O O Si O Si O O Si Si O Si Si Si O O O Si O O O Si O O Si O Si Si O O O O O O O O Si O O O Si Si O Si Si Hf O O Hf Hf O Hf O O O O O O Hf O Hf O Hf Hf O O Hf Hf O O O O Hf O O Hf O O O O Hf Hf Hf O Hf O O O O O Hf O O O O O Hf O Hf Hf O Hf O O O Hf O Hf O O O O O Hf O O O Ti O O O O O O Ti Ti O Ti O Li Ti O O O Li O O Ti", "tags": "101000110010010110110100101010110101100011110110011011010001100101011000122122212221121222221212122211121121112211112121112121221111222221211121111111111111111111111", "positions_angstrom": [[5.777, 9.426, 10.818], [5.356, 6.507, 6.113], [5.626, 1.461, 9.405], [4.18, 5.397, 5.952], [1.628, 4.806, 5.88], [1.114, 8.47, 8.047], [4.915, 2.034, 10.769], [5.528, 3.642, 13.519], [8.049, 5.33, 6.325], [6.78, 2.412, 8.777], [0.391, 2.658, 12.735], [6.089, 2.103, 6.261], [2.906, 4.525, 8.176], [2.655, 1.39, 12.175], [0.042, 10.028, 6.248], [9.976, 6.019, 12.4], [3.147, 7.656, 15.08], [6.75, 5.894, 5.519], [3.005, 5.575, 9.378], [6.67, 9.126, 12.124], [1.043, 8.726, 6.455], [5.518, 8.052, 10.01], [2.514, 9.02, 5.895], [9.442, 9.755, 8.581], [0.576, 1.617, 9.738], [4.476, 9.098, 7.799], [4.346, 10.084, 11.234], [7.927, 3.803, 6.833], [0.651, 8.627, 10.708], [8.487, 1.21, 7.03], [2.94, 5.341, 11.682], [1.453, 2.884, 10.299], [0.017, 8.71, 9.205], [3.151, 6.412, 12.824], [3.513, 2.834, 6.239], [1.778, 2.751, 11.891], [9.686, 1.589, 12.262], [0.571, 7.324, 5.794], [4.574, 1.642, 6.612], [4.758, 7.742, 8.633], [9.0, 5.229, 11.529], [9.679, 1.707, 10.608], [6.378, 0.06, 9.809], [3.33, 10.233, 15.117], [0.358, 5.767, 6.233], [2.623, 3.967, 12.469], [1.474, 0.347, 10.151], [5.62, 6.753, 7.695], [9.351, 6.058, 8.759], [1.812, 5.679, 10.514], [9.074, 4.99, 9.942], [4.083, 9.208, 6.218], [4.118, 5.169, 10.54], [4.058, 6.636, 14.148], [9.804, 0.37, 7.452], [9.517, 7.458, 9.455], [4.896, 7.964, 5.494], [0.142, 5.61, 7.854], [4.504, 1.344, 8.217], [10.381, 0.14, 12.558], [4.949, 1.065, 13.338], [0.369, 1.413, 8.157], [4.37, 0.25, 5.794], [4.252, 1.06, 11.904], [9.456, 5.36, 5.498], [0.929, 9.07, 14.547], [3.315, 7.041, 8.799], [2.546, 9.036, 14.378], [6.588, 8.45, 13.623], [8.207, 6.273, 7.645], [3.06, 4.377, 6.553], [7.349, 2.369, 7.241], [0.187, 10.185, 15.976], [10.045, 5.064, 22.939], [6.548, 7.871, 22.994], [8.443, 10.018, 18.82], [1.298, 9.022, 22.563], [10.047, 10.314, 22.94], [8.295, 3.772, 22.568], [8.224, 0.992, 17.466], [1.297, 7.552, 21.172], [1.295, 5.028, 20.981], [3.045, 5.064, 22.934], [3.047, 3.606, 19.03], [6.588, 7.285, 15.948], [3.047, 1.189, 21.464], [3.106, 0.908, 19.257], [8.298, 9.021, 22.567], [6.543, 2.622, 22.995], [6.546, 1.185, 21.47], [1.296, 3.772, 22.562], [8.294, 2.301, 21.181], [9.237, 9.226, 16.908], [3.047, 6.438, 21.464], [8.267, 4.852, 18.861], [4.805, 10.278, 20.982], [6.438, 0.919, 19.294], [3.047, 7.874, 22.99], [4.802, 5.029, 20.983], [4.797, 3.772, 22.565], [3.026, 6.156, 19.35], [3.036, 8.846, 19.167], [1.34, 9.956, 18.957], [8.297, 7.551, 21.178], [8.253, 6.372, 17.458], [9.871, 6.834, 15.571], [8.296, 5.025, 20.984], [3.041, 7.429, 17.692], [10.167, 7.354, 17.569], [3.0, 2.184, 17.559], [4.799, 7.553, 21.176], [10.044, 1.186, 21.467], [10.236, 1.571, 15.636], [10.015, 3.69, 19.102], [5.366, 7.374, 13.581], [6.489, 6.183, 19.306], [8.296, 10.276, 20.985], [6.589, 2.209, 17.607], [6.546, 5.062, 22.941], [10.096, 0.936, 19.259], [6.517, 3.656, 19.076], [7.994, 7.689, 13.884], [1.295, 10.278, 20.98], [9.911, 2.277, 17.6], [10.05, 7.874, 22.99], [4.842, 10.046, 18.827], [4.8, 9.022, 22.565], [1.294, 2.301, 21.173], [1.281, 4.739, 18.859], [6.142, 2.129, 15.483], [4.736, 8.6, 17.393], [10.059, 6.154, 19.292], [6.548, 6.436, 21.468], [4.797, 2.303, 21.175], [10.046, 6.437, 21.466], [6.547, 10.312, 22.943], [3.048, 10.315, 22.933], [8.323, 1.949, 13.003], [3.044, 2.624, 22.988], [6.76, 8.895, 18.732], [4.779, 4.772, 18.908], [1.335, 8.69, 17.22], [10.047, 2.624, 22.992], [10.098, 8.818, 19.185], [8.137, 6.428, 15.358], [4.193, 5.304, 15.017], [4.794, 3.475, 17.198], [7.738, 4.448, 12.053], [1.368, 6.149, 17.414], [8.27, 3.487, 17.294], [4.705, 6.166, 17.478], [1.354, 9.899, 11.727], [5.073, 0.49, 15.072], [3.224, 2.498, 15.403], [4.675, 3.535, 15.21], [1.252, 3.306, 17.253], [10.047, 7.43, 13.661], [7.288, 3.47, 13.566], [7.835, 4.694, 14.787], [1.384, 0.717, 17.344], [2.653, 9.098, 12.775], [1.165, 2.795, 15.139], [4.794, 0.83, 17.205], [6.208, 9.649, 14.695], [6.216, 7.358, 17.675]]}, "run_times": ["melt and quench of 2 cells with the learned potential PET-MAD, 64 runs (165 atoms): 2,270 to 5,485 s each on 4 vCPUs (AMD EPYC, Intel Xeon).", "r²SCAN relaxation, 128 runs (165 atoms): 124 to 843 s each on 16 vCPUs (AMD EPYC, Intel Xeon).", "HSE06 single point, 4 runs (165 atoms): 485 to 1,230 s each on 16 vCPUs (AMD EPYC, Intel Xeon)."]}